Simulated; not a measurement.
{"series": "A film of a polar (Pca2₁) fluorite-type crystal (001), 8 cation planes thick, at the polar bulk's lattice, between O-ended IrO₂(100) electrodes", "what_changes": "the film", "about": "These values are gathered from the members' own records, and the series may have further members that aren't given here. A pair of members is compared in the methods that have both. The methods disagree on it if two put it in opposite orders, each by more than any stated margin, and it's otherwise too close to tell if one is within that margin. Signs are counted likewise. A percentage is null where the mean size is within the margin. Agreement between methods doesn't show that they're right.", "quantities": [{"quantity": "the electron barrier at the top electrode, with the polarisation pointing towards it, with HSE06's band edges, in eV", "methods_and_checks": ["Each is a shorted, periodic stack at 0 K, relaxed in r²SCAN+rVV10 in VASP from one domain, with interfaces that the learned potential PET-MAD proposed. The other methods are single points on that structure. The electrodes are strained onto the film, by amounts and in cells that can differ between members. An alloy is one ordered arrangement. A stack with an electrode of pure Fe, Co or Ni has collinear spin, and any other has no spin, even if it's magnetic. A barrier is the distance from the Fermi level to the film's band edge, extrapolated to its outermost cations along the straight line of the electrostatic potential at its middle's atoms, whose slope is the field. In a polar (001) fluorite that line is fitted with a tail from each face, which falls to 31% a plane, so its field is the one that the middle would have without the faces' distortions. The values with HSE06's edges are r²SCAN+rVV10's, moved by HSE06's shift of the edge in the film's bulk, so for one bulk their changes are r²SCAN+rVV10's own. These ideal interfaces miss our marks against measured ones, which are rough, oxidised and full of defects. Our 52 barriers with HSE06's edges are a mean of 0.6 eV (28%) off, counting three that we couldn't calculate as wholly wrong, and their changes between electrodes 0.47 eV (94%), with 71% of signs right. In GaN the Fermi level always came out too near the valence band, by up to 1.2 eV. In our own tests, HSE06 in the whole stack differed from its edges alone by a mean of 0.15 eV, and by up to 0.7 (25%). An electrode twice as thick moved two stacks' barriers by up to 0.07 eV (3%), and Quantum ESPRESSO matched VASP's PBEsol barriers to a mean of 0.01 eV (under 1%). Faces of nearly the same energy can have very different barriers, and the search can miss a lower one. Between HfO₂, Hf₀.₅Zr₀.₅O₂ and ZrO₂ on one electrode, beyond the usual shift between those films, 30% of the barriers differed by over 0.25 eV (14% of their mean), and the worst by 2.5 eV, which can reverse the change on switching. So such a difference may come from the face that was found, and not from the film or electrode."], "members": [{"member": "HfO₂", "note": "Its cell has 79 Å², with an electrode strained by up to 5%. The film is reconstructed at both faces, which can move a barrier by several tenths of an eV.", "HSE06's edges on r²SCAN+rVV10's line-up": 2.45}, {"member": "Hf₀.₅Zr₀.₅O₂", "note": "Its cell has 79 Å², with an electrode strained by up to 5%. The film is reconstructed at both faces, which can move a barrier by several tenths of an eV.", "HSE06's edges on r²SCAN+rVV10's line-up": 2.22}]}, {"quantity": "the electron barrier at the top electrode, with the polarisation pointing towards it, in eV", "methods_and_checks": ["Each is a shorted, periodic stack at 0 K, relaxed in r²SCAN+rVV10 in VASP from one domain, with interfaces that the learned potential PET-MAD proposed. The other methods are single points on that structure. The electrodes are strained onto the film, by amounts and in cells that can differ between members. An alloy is one ordered arrangement. A stack with an electrode of pure Fe, Co or Ni has collinear spin, and any other has no spin, even if it's magnetic. A barrier is the distance from the Fermi level to the film's band edge, extrapolated to its outermost cations along the straight line of the electrostatic potential at its middle's atoms, whose slope is the field. In a polar (001) fluorite that line is fitted with a tail from each face, which falls to 31% a plane, so its field is the one that the middle would have without the faces' distortions. These ideal interfaces miss our marks against measured ones, which are rough, oxidised and full of defects. Our 52 barriers with HSE06's edges are a mean of 0.6 eV (28%) off, counting three that we couldn't calculate as wholly wrong, and their changes between electrodes 0.47 eV (94%), with 71% of signs right. In GaN the Fermi level always came out too near the valence band, by up to 1.2 eV. In our own tests, HSE06 in the whole stack differed from its edges alone by a mean of 0.15 eV, and by up to 0.7 (25%). An electrode twice as thick moved two stacks' barriers by up to 0.07 eV (3%), and Quantum ESPRESSO matched VASP's PBEsol barriers to a mean of 0.01 eV (under 1%). Faces of nearly the same energy can have very different barriers, and the search can miss a lower one. Between HfO₂, Hf₀.₅Zr₀.₅O₂ and ZrO₂ on one electrode, beyond the usual shift between those films, 30% of the barriers differed by over 0.25 eV (14% of their mean), and the worst by 2.5 eV, which can reverse the change on switching. So such a difference may come from the face that was found, and not from the film or electrode."], "members": [{"member": "HfO₂", "note": "Its cell has 79 Å², with an electrode strained by up to 5%. The film is reconstructed at both faces, which can move a barrier by several tenths of an eV.", "r²SCAN+rVV10": 2.02, "PBEsol": 1.64, "LDA": 1.57, "RPBE": 1.81, "TASK": 2.62}, {"member": "Hf₀.₅Zr₀.₅O₂", "note": "Its cell has 79 Å², with an electrode strained by up to 5%. The film is reconstructed at both faces, which can move a barrier by several tenths of an eV.", "r²SCAN+rVV10": 1.8, "PBEsol": 1.43, "LDA": 1.38, "RPBE": 1.53, "TASK": 2.25}], "agreement": {"margin": 0.05, "all methods": {"on_each_member's_sign": {"agree": 2, "disagree": 0}, "on_each_pair's_order": {"agree": 1, "disagree": 0}}, "PBEsol against r²SCAN+rVV10": {"on_each_member's_sign": {"agree": 2, "disagree": 0}, "on_each_pair's_order": {"agree": 1, "disagree": 0}, "mean_difference": -0.375, "mean_absolute_difference_as_percent_of_the_mean_size": 19.6, "mean_absolute_difference_in_changes_between_members_as_percent_of_their_mean_size": 4.5}, "LDA against r²SCAN+rVV10": {"on_each_member's_sign": {"agree": 2, "disagree": 0}, "on_each_pair's_order": {"agree": 1, "disagree": 0}, "mean_difference": -0.435, "mean_absolute_difference_as_percent_of_the_mean_size": 22.8, "mean_absolute_difference_in_changes_between_members_as_percent_of_their_mean_size": 13.6}, "RPBE against r²SCAN+rVV10": {"on_each_member's_sign": {"agree": 2, "disagree": 0}, "on_each_pair's_order": {"agree": 1, "disagree": 0}, "mean_difference": -0.24, "mean_absolute_difference_as_percent_of_the_mean_size": 12.6, "mean_absolute_difference_in_changes_between_members_as_percent_of_their_mean_size": 27.3}, "TASK against r²SCAN+rVV10": {"on_each_member's_sign": {"agree": 2, "disagree": 0}, "on_each_pair's_order": {"agree": 1, "disagree": 0}, "mean_difference": 0.525, "mean_absolute_difference_as_percent_of_the_mean_size": 27.5, "mean_absolute_difference_in_changes_between_members_as_percent_of_their_mean_size": 68.2}}}, {"quantity": "the electron barrier at the top electrode, with the polarisation pointing away from it, with HSE06's band edges, in eV", "methods_and_checks": ["Each is a shorted, periodic stack at 0 K, relaxed in r²SCAN+rVV10 in VASP from one domain, with interfaces that the learned potential PET-MAD proposed. The other methods are single points on that structure. The electrodes are strained onto the film, by amounts and in cells that can differ between members. An alloy is one ordered arrangement. A stack with an electrode of pure Fe, Co or Ni has collinear spin, and any other has no spin, even if it's magnetic. A barrier is the distance from the Fermi level to the film's band edge, extrapolated to its outermost cations along the straight line of the electrostatic potential at its middle's atoms, whose slope is the field. In a polar (001) fluorite that line is fitted with a tail from each face, which falls to 31% a plane, so its field is the one that the middle would have without the faces' distortions. The values with HSE06's edges are r²SCAN+rVV10's, moved by HSE06's shift of the edge in the film's bulk, so for one bulk their changes are r²SCAN+rVV10's own. These ideal interfaces miss our marks against measured ones, which are rough, oxidised and full of defects. Our 52 barriers with HSE06's edges are a mean of 0.6 eV (28%) off, counting three that we couldn't calculate as wholly wrong, and their changes between electrodes 0.47 eV (94%), with 71% of signs right. In GaN the Fermi level always came out too near the valence band, by up to 1.2 eV. In our own tests, HSE06 in the whole stack differed from its edges alone by a mean of 0.15 eV, and by up to 0.7 (25%). An electrode twice as thick moved two stacks' barriers by up to 0.07 eV (3%), and Quantum ESPRESSO matched VASP's PBEsol barriers to a mean of 0.01 eV (under 1%). Faces of nearly the same energy can have very different barriers, and the search can miss a lower one. Between HfO₂, Hf₀.₅Zr₀.₅O₂ and ZrO₂ on one electrode, beyond the usual shift between those films, 30% of the barriers differed by over 0.25 eV (14% of their mean), and the worst by 2.5 eV, which can reverse the change on switching. So such a difference may come from the face that was found, and not from the film or electrode."], "members": [{"member": "HfO₂", "note": "Its cell has 79 Å², with an electrode strained by up to 5%. The film is reconstructed at both faces, which can move a barrier by several tenths of an eV.", "HSE06's edges on r²SCAN+rVV10's line-up": 4.42}, {"member": "Hf₀.₅Zr₀.₅O₂", "note": "Its cell has 79 Å², with an electrode strained by up to 5%. The film is reconstructed at both faces, which can move a barrier by several tenths of an eV.", "HSE06's edges on r²SCAN+rVV10's line-up": 4.02}]}, {"quantity": "the electron barrier at the top electrode, with the polarisation pointing away from it, in eV", "methods_and_checks": ["Each is a shorted, periodic stack at 0 K, relaxed in r²SCAN+rVV10 in VASP from one domain, with interfaces that the learned potential PET-MAD proposed. The other methods are single points on that structure. The electrodes are strained onto the film, by amounts and in cells that can differ between members. An alloy is one ordered arrangement. A stack with an electrode of pure Fe, Co or Ni has collinear spin, and any other has no spin, even if it's magnetic. A barrier is the distance from the Fermi level to the film's band edge, extrapolated to its outermost cations along the straight line of the electrostatic potential at its middle's atoms, whose slope is the field. In a polar (001) fluorite that line is fitted with a tail from each face, which falls to 31% a plane, so its field is the one that the middle would have without the faces' distortions. These ideal interfaces miss our marks against measured ones, which are rough, oxidised and full of defects. Our 52 barriers with HSE06's edges are a mean of 0.6 eV (28%) off, counting three that we couldn't calculate as wholly wrong, and their changes between electrodes 0.47 eV (94%), with 71% of signs right. In GaN the Fermi level always came out too near the valence band, by up to 1.2 eV. In our own tests, HSE06 in the whole stack differed from its edges alone by a mean of 0.15 eV, and by up to 0.7 (25%). An electrode twice as thick moved two stacks' barriers by up to 0.07 eV (3%), and Quantum ESPRESSO matched VASP's PBEsol barriers to a mean of 0.01 eV (under 1%). Faces of nearly the same energy can have very different barriers, and the search can miss a lower one. Between HfO₂, Hf₀.₅Zr₀.₅O₂ and ZrO₂ on one electrode, beyond the usual shift between those films, 30% of the barriers differed by over 0.25 eV (14% of their mean), and the worst by 2.5 eV, which can reverse the change on switching. So such a difference may come from the face that was found, and not from the film or electrode."], "members": [{"member": "HfO₂", "note": "Its cell has 79 Å², with an electrode strained by up to 5%. The film is reconstructed at both faces, which can move a barrier by several tenths of an eV.", "r²SCAN+rVV10": 3.99, "PBEsol": 3.47, "LDA": 3.38, "RPBE": 3.63, "TASK": 4.74}, {"member": "Hf₀.₅Zr₀.₅O₂", "note": "Its cell has 79 Å², with an electrode strained by up to 5%. The film is reconstructed at both faces, which can move a barrier by several tenths of an eV.", "r²SCAN+rVV10": 3.6, "PBEsol": 3.09, "LDA": 3.05, "RPBE": 3.2, "TASK": 4.2}], "agreement": {"margin": 0.05, "all methods": {"on_each_member's_sign": {"agree": 2, "disagree": 0}, "on_each_pair's_order": {"agree": 1, "disagree": 0}}, "PBEsol against r²SCAN+rVV10": {"on_each_member's_sign": {"agree": 2, "disagree": 0}, "on_each_pair's_order": {"agree": 1, "disagree": 0}, "mean_difference": -0.515, "mean_absolute_difference_as_percent_of_the_mean_size": 13.6, "mean_absolute_difference_in_changes_between_members_as_percent_of_their_mean_size": 2.6}, "LDA against r²SCAN+rVV10": {"on_each_member's_sign": {"agree": 2, "disagree": 0}, "on_each_pair's_order": {"agree": 1, "disagree": 0}, "mean_difference": -0.58, "mean_absolute_difference_as_percent_of_the_mean_size": 15.3, "mean_absolute_difference_in_changes_between_members_as_percent_of_their_mean_size": 15.4}, "RPBE against r²SCAN+rVV10": {"on_each_member's_sign": {"agree": 2, "disagree": 0}, "on_each_pair's_order": {"agree": 1, "disagree": 0}, "mean_difference": -0.38, "mean_absolute_difference_as_percent_of_the_mean_size": 10.0, "mean_absolute_difference_in_changes_between_members_as_percent_of_their_mean_size": 10.3}, "TASK against r²SCAN+rVV10": {"on_each_member's_sign": {"agree": 2, "disagree": 0}, "on_each_pair's_order": {"agree": 1, "disagree": 0}, "mean_difference": 0.675, "mean_absolute_difference_as_percent_of_the_mean_size": 17.8, "mean_absolute_difference_in_changes_between_members_as_percent_of_their_mean_size": 38.5}}}, {"quantity": "the upward polarisation in the film's middle, as a share of the bulk's at the same strain, after relaxing from the upward state", "methods_and_checks": ["Each is a shorted, periodic stack at 0 K, relaxed in r²SCAN+rVV10 in VASP from one domain, with interfaces that the learned potential PET-MAD proposed. The other methods are single points on that structure. The electrodes are strained onto the film, by amounts and in cells that can differ between members. An alloy is one ordered arrangement. A stack with an electrode of pure Fe, Co or Ni has collinear spin, and any other has no spin, even if it's magnetic. The barriers' changes on switching also miss our mark. Eight are a mean of 0.7 eV (130%) from measured ones, which is worse than guessing no change. SrRuO₃'s screening length on BaTiO₃ is 2.1 and 3.4 times two measured ones. An electrode twice as thick moved two stacks' changes by 0.05 eV (14 and 10%). Faces of nearly the same energy can have very different barriers, and the search can miss a lower one. Between HfO₂, Hf₀.₅Zr₀.₅O₂ and ZrO₂ on one electrode, beyond the usual shift between those films, 30% of the barriers differed by over 0.25 eV (14% of their mean), and the worst by 2.5 eV, which can reverse the change on switching. So such a difference may come from the face that was found, and not from the film or electrode."], "members": [{"member": "HfO₂", "note": "Its cell has 79 Å², with an electrode strained by up to 5%. The film is reconstructed at both faces, which can move a barrier by several tenths of an eV.", "r²SCAN+rVV10": 0.64}, {"member": "Hf₀.₅Zr₀.₅O₂", "note": "Its cell has 79 Å², with an electrode strained by up to 5%. The film is reconstructed at both faces, which can move a barrier by several tenths of an eV.", "r²SCAN+rVV10": 0.58}, {"member": "ZrO₂", "note": "Its cell has 80 Å², with an electrode strained by up to 4%. Polarised upwards: All of its layers became tetragonal. Its middle is no longer one crystal: its layers differ, or its cells side by side do, as in domains. So no barrier or polarisation is given. The film is reconstructed at both faces, which can move a barrier by several tenths of an eV."}]}, {"quantity": "the top electrode's electron barrier with the polarisation pointing away from it, less that with it pointing towards it, in eV", "methods_and_checks": ["Each is a shorted, periodic stack at 0 K, relaxed in r²SCAN+rVV10 in VASP from one domain, with interfaces that the learned potential PET-MAD proposed. The other methods are single points on that structure. The electrodes are strained onto the film, by amounts and in cells that can differ between members. An alloy is one ordered arrangement. A stack with an electrode of pure Fe, Co or Ni has collinear spin, and any other has no spin, even if it's magnetic. A barrier is the distance from the Fermi level to the film's band edge, extrapolated to its outermost cations along the straight line of the electrostatic potential at its middle's atoms, whose slope is the field. In a polar (001) fluorite that line is fitted with a tail from each face, which falls to 31% a plane, so its field is the one that the middle would have without the faces' distortions. A cubic electrode on a perovskite starts from one registry in both polarities, and otherwise each polarity has its own lowest interfaces. A change in their bonding can outweigh the imperfect screening, and reverse the sign. The barriers' changes on switching also miss our mark. Eight are a mean of 0.7 eV (130%) from measured ones, which is worse than guessing no change. SrRuO₃'s screening length on BaTiO₃ is 2.1 and 3.4 times two measured ones. An electrode twice as thick moved two stacks' changes by 0.05 eV (14 and 10%). Faces of nearly the same energy can have very different barriers, and the search can miss a lower one. Between HfO₂, Hf₀.₅Zr₀.₅O₂ and ZrO₂ on one electrode, beyond the usual shift between those films, 30% of the barriers differed by over 0.25 eV (14% of their mean), and the worst by 2.5 eV, which can reverse the change on switching. So such a difference may come from the face that was found, and not from the film or electrode."], "members": [{"member": "HfO₂", "note": "Its cell has 79 Å², with an electrode strained by up to 5%. The film is reconstructed at both faces, which can move a barrier by several tenths of an eV.", "r²SCAN+rVV10": 1.97, "PBEsol": 1.82, "LDA": 1.81, "RPBE": 1.83, "TASK": 2.12}, {"member": "Hf₀.₅Zr₀.₅O₂", "note": "Its cell has 79 Å², with an electrode strained by up to 5%. The film is reconstructed at both faces, which can move a barrier by several tenths of an eV.", "r²SCAN+rVV10": 1.8, "PBEsol": 1.66, "LDA": 1.66, "RPBE": 1.67, "TASK": 1.94}], "agreement": {"margin": 0.05, "all methods": {"on_each_member's_sign": {"agree": 2, "disagree": 0}, "on_each_pair's_order": {"agree": 1, "disagree": 0}}, "PBEsol against r²SCAN+rVV10": {"on_each_member's_sign": {"agree": 2, "disagree": 0}, "on_each_pair's_order": {"agree": 1, "disagree": 0}, "mean_difference": -0.145, "mean_absolute_difference_as_percent_of_the_mean_size": 7.7, "mean_absolute_difference_in_changes_between_members_as_percent_of_their_mean_size": 5.9}, "LDA against r²SCAN+rVV10": {"on_each_member's_sign": {"agree": 2, "disagree": 0}, "on_each_pair's_order": {"agree": 1, "disagree": 0}, "mean_difference": -0.15, "mean_absolute_difference_as_percent_of_the_mean_size": 8.0, "mean_absolute_difference_in_changes_between_members_as_percent_of_their_mean_size": 11.8}, "RPBE against r²SCAN+rVV10": {"on_each_member's_sign": {"agree": 2, "disagree": 0}, "on_each_pair's_order": {"agree": 1, "disagree": 0}, "mean_difference": -0.135, "mean_absolute_difference_as_percent_of_the_mean_size": 7.2, "mean_absolute_difference_in_changes_between_members_as_percent_of_their_mean_size": 5.9}, "TASK against r²SCAN+rVV10": {"on_each_member's_sign": {"agree": 2, "disagree": 0}, "on_each_pair's_order": {"agree": 1, "disagree": 0}, "mean_difference": 0.145, "mean_absolute_difference_as_percent_of_the_mean_size": 7.7, "mean_absolute_difference_in_changes_between_members_as_percent_of_their_mean_size": 5.9}}}, {"quantity": "the top electrode's effective screening length, in Å", "methods_and_checks": ["Each is a shorted, periodic stack at 0 K, relaxed in r²SCAN+rVV10 in VASP from one domain, with interfaces that the learned potential PET-MAD proposed. The other methods are single points on that structure. The electrodes are strained onto the film, by amounts and in cells that can differ between members. An alloy is one ordered arrangement. A stack with an electrode of pure Fe, Co or Ni has collinear spin, and any other has no spin, even if it's magnetic. A barrier is the distance from the Fermi level to the film's band edge, extrapolated to its outermost cations along the straight line of the electrostatic potential at its middle's atoms, whose slope is the field. In a polar (001) fluorite that line is fitted with a tail from each face, which falls to 31% a plane, so its field is the one that the middle would have without the faces' distortions. The effective screening length is ε₀ times the barrier's change on switching, over the displacement field's. A cubic electrode on a perovskite starts from one registry in both polarities, and otherwise each polarity has its own lowest interfaces. A change in their bonding can outweigh the imperfect screening, and reverse the sign. The barriers' changes on switching also miss our mark. Eight are a mean of 0.7 eV (130%) from measured ones, which is worse than guessing no change. SrRuO₃'s screening length on BaTiO₃ is 2.1 and 3.4 times two measured ones. An electrode twice as thick moved two stacks' changes by 0.05 eV (14 and 10%). Faces of nearly the same energy can have very different barriers, and the search can miss a lower one. Between HfO₂, Hf₀.₅Zr₀.₅O₂ and ZrO₂ on one electrode, beyond the usual shift between those films, 30% of the barriers differed by over 0.25 eV (14% of their mean), and the worst by 2.5 eV, which can reverse the change on switching. So such a difference may come from the face that was found, and not from the film or electrode."], "members": [{"member": "HfO₂", "note": "Its cell has 79 Å², with an electrode strained by up to 5%. The film is reconstructed at both faces, which can move a barrier by several tenths of an eV.", "r²SCAN+rVV10": 0.288}, {"member": "Hf₀.₅Zr₀.₅O₂", "note": "Its cell has 79 Å², with an electrode strained by up to 5%. The film is reconstructed at both faces, which can move a barrier by several tenths of an eV.", "r²SCAN+rVV10": 0.296}]}, {"quantity": "the field along the polarisation, in MV/cm", "methods_and_checks": ["Each is a shorted, periodic stack at 0 K, relaxed in r²SCAN+rVV10 in VASP from one domain, with interfaces that the learned potential PET-MAD proposed. The other methods are single points on that structure. The electrodes are strained onto the film, by amounts and in cells that can differ between members. An alloy is one ordered arrangement. A stack with an electrode of pure Fe, Co or Ni has collinear spin, and any other has no spin, even if it's magnetic. A barrier is the distance from the Fermi level to the film's band edge, extrapolated to its outermost cations along the straight line of the electrostatic potential at its middle's atoms, whose slope is the field. In a polar (001) fluorite that line is fitted with a tail from each face, which falls to 31% a plane, so its field is the one that the middle would have without the faces' distortions. A cubic electrode on a perovskite starts from one registry in both polarities, and otherwise each polarity has its own lowest interfaces. A change in their bonding can outweigh the imperfect screening, and reverse the sign. The barriers' changes on switching also miss our mark. Eight are a mean of 0.7 eV (130%) from measured ones, which is worse than guessing no change. SrRuO₃'s screening length on BaTiO₃ is 2.1 and 3.4 times two measured ones. An electrode twice as thick moved two stacks' changes by 0.05 eV (14 and 10%). Faces of nearly the same energy can have very different barriers, and the search can miss a lower one. Between HfO₂, Hf₀.₅Zr₀.₅O₂ and ZrO₂ on one electrode, beyond the usual shift between those films, 30% of the barriers differed by over 0.25 eV (14% of their mean), and the worst by 2.5 eV, which can reverse the change on switching. So such a difference may come from the face that was found, and not from the film or electrode."], "members": [{"member": "HfO₂", "note": "Its cell has 79 Å², with an electrode strained by up to 5%. The film is reconstructed at both faces, which can move a barrier by several tenths of an eV.", "r²SCAN+rVV10": -11.16, "PBEsol": -10.35, "LDA": -10.25, "RPBE": -10.35, "TASK": -12.04}, {"member": "Hf₀.₅Zr₀.₅O₂", "note": "Its cell has 79 Å², with an electrode strained by up to 5%. The film is reconstructed at both faces, which can move a barrier by several tenths of an eV.", "r²SCAN+rVV10": -10.18, "PBEsol": -9.39, "LDA": -9.39, "RPBE": -9.4, "TASK": -10.96}], "agreement": {"margin": 0.3, "all methods": {"on_each_member's_sign": {"agree": 2, "disagree": 0}, "on_each_pair's_order": {"agree": 1, "disagree": 0}}, "PBEsol against r²SCAN+rVV10": {"on_each_member's_sign": {"agree": 2, "disagree": 0}, "on_each_pair's_order": {"agree": 1, "disagree": 0}, "mean_difference": 0.8, "mean_absolute_difference_as_percent_of_the_mean_size": 7.5, "mean_absolute_difference_in_changes_between_members_as_percent_of_their_mean_size": 2.0}, "LDA against r²SCAN+rVV10": {"on_each_member's_sign": {"agree": 2, "disagree": 0}, "on_each_pair's_order": {"agree": 1, "disagree": 0}, "mean_difference": 0.85, "mean_absolute_difference_as_percent_of_the_mean_size": 8.0, "mean_absolute_difference_in_changes_between_members_as_percent_of_their_mean_size": 12.2}, "RPBE against r²SCAN+rVV10": {"on_each_member's_sign": {"agree": 2, "disagree": 0}, "on_each_pair's_order": {"agree": 1, "disagree": 0}, "mean_difference": 0.795, "mean_absolute_difference_as_percent_of_the_mean_size": 7.5, "mean_absolute_difference_in_changes_between_members_as_percent_of_their_mean_size": 3.1}, "TASK against r²SCAN+rVV10": {"on_each_member's_sign": {"agree": 2, "disagree": 0}, "on_each_pair's_order": {"agree": 1, "disagree": 0}, "mean_difference": -0.83, "mean_absolute_difference_as_percent_of_the_mean_size": 7.8, "mean_absolute_difference_in_changes_between_members_as_percent_of_their_mean_size": 10.2}}}]}